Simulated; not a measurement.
{"formula": "Fr2LiEuI6", "space_group": "Fm-3m", "property": "magnetic ordering temperature, exchange couplings and magnons", "method": {"name": "r²SCAN+U (U = 5.4 eV on Eu) linear response, with a classical Monte Carlo", "program": "The DFT code and UppASD 6.0.2"}, "notes": ["The spins are turned slightly, with all the electrons free to relax, and the energy is mapped on E = −Σ J e·e over pairs of unit vectors, so a positive J favours parallel spins.", "The Curie–Weiss temperature is much rougher than an ordering temperature, and can have the wrong sign where couplings compete.", "A coupling's neighbours are the number of such pairs that an atom of its first site has, on average.", "The values leave out spin–orbit coupling.", "The remaining notes are on the crystal's structure and ground state.", "Nearly all the compounds of Fr from which the hull is built are copies of like elements' compounds, so a missing competing phase is likelier than usual.", "r²SCAN can make the volume of a compound of divalent Eu 5% too small."], "caution": "Some of these results are doubtful; see the notes after them.", "structure": {"cell": {"a": 11.992}, "sites": [["Fr", "8c", 0.25, 0.25, 0.25], ["Li", "4a", 0, 0, 0], ["Eu", "4b", 0.5, 0.5, 0.5], ["I", "24e", 0.2433, 0, 0]], "relaxed_in": "r²SCAN+rVV10", "starting_structure": "a guess, made by putting other elements into another crystal's structure, with its cell estimated from like compounds, by learned potentials and a fit to DFT's volumes"}, "values": {"curie_temperature_K": 5.0, "mean_field_temperature_K": 7.2, "curie_weiss_temperature_K": 7.2, "model_keeps_the_order": true, "magnon_bandwidth_meV": 0.89, "mean_spins_with_what_they_induce_μB": {"Eu": 6.08}, "chief_couplings": [{"pair": "Eu–Eu", "distance_Å": 8.48, "neighbours": 6, "J_meV": 0.26}, {"pair": "Eu–Eu", "distance_Å": 8.48, "neighbours": 6, "J_meV": 0.1}, {"pair": "Eu–Eu", "distance_Å": 11.99, "neighbours": 6, "J_meV": 0.01}, {"pair": "Eu–Eu", "distance_Å": 14.69, "neighbours": 6, "J_meV": -0.06}, {"pair": "Eu–Eu", "distance_Å": 14.69, "neighbours": 18, "J_meV": 0.01}, {"pair": "Eu–Eu", "distance_Å": 16.96, "neighbours": 6, "J_meV": -0.07}, {"pair": "Eu–Eu", "distance_Å": 16.96, "neighbours": 6, "J_meV": 0.0}]}, "ground_state": {"method": "r²SCAN+rVV10", "program": "dft", "energy_above_hull_meV_per_atom": 2, "magnetic_order": "ferromagnetic"}, "notes_on_the_results": {"notes": ["An oxide or a halide without a gap is often a false metal, whose couplings can be far from the real crystal's.", "Europium's couplings are weak, so they can be sensitive to the PAW data, to the U, and to the orbitals on which that acts, which here are orthogonalised pseudo-atomic ones.", "In this calculation it is a metal.", "All of one atom's couplings add up to: Eu +1.84 meV. The model fades them out between 12 and 24 Å, and each sum is of the faded ones, though the chief couplings are given whole. Pairs that the crystal's symmetry relates have different couplings in this order, which no Heisenberg model on a rigid lattice would give. One cause may be that the order strains the cell, so that the pairs' lengths differ from those listed by up to 0.18 Å. The couplings are therefore averaged, and then add up to: Eu +1.86 meV.", "In the model this order is stable against every small turn, so no spiral, canting or other order lies lower. That is for the averaged couplings. With those that were calculated, a small turn lowers this order's energy. But the DFT code, with all the couplings that its k-mesh gives and none faded out, warned that the order is unstable. So it is doubtful that the order holds, though the model keeps it.", "The order's stiffness depends on distant couplings, which fade out of the model between 12 and 24 Å, so the Monte Carlo's figure is rough.", "The magnons are from linear spin-wave theory without anisotropy, and the stiffness D of ħω = Dq² is 3.7 meV Å². That is an exchange stiffness A of 0.02 pJ/m. But the long waves depend too much on distant couplings for that to be given as a value. The higher magnons would be broadened by the electrons' spin flips.", "The response is on a k-mesh of 216 points, with a smearing of 0.1 eV. The DFT code warned that another state, with a gap, may lie lower.", "A metal's distant couplings converge slowly. In our test on 142 metals of up to 16 atoms, by the force theorem, a k-mesh 1.5 times as fine, with the couplings faded out by 36 Å, changed the mean-field temperature by a median 1%. It changed those stiffnesses and magnon speeds that we would give as values by a median 3%, and one in ten by over 14%, and it reversed the order's stability against small turns in 9 of the metals.", "The remaining notes are on the crystal's structure and ground state.", "A distortion to a lower symmetry strains the crystal by up to 1.5%, which is averaged out in the structure that is given.", "r²SCAN puts europium's filled 4f states too high, which often closes a gap, and then makes its magnetic order unreliable. In that functional the crystal's electrons nearly fill whole bands, so the real one may well be a semiconductor.", "r²SCAN+rVV10 can choose the wrong magnetic order in a metal."]}, "run_times": {"this_property": ["r²SCAN+U single point (10 atoms, 50 k-points, spin-polarised, light settings): 96 s on 4 vCPUs (Intel Xeon).", "r²SCAN+U single point with exchange couplings (10 atoms, 6×6×6 k-mesh, spin-polarised): 6.7 min on 16 vCPUs (Intel Xeon).", "UppASD, classical Heisenberg Monte Carlo temperature scan with the model's ground state and spin waves (1 spin and 70 couplings per cell, supercells of some thousands of spins): 73 s on 2 vCPUs (AMD EPYC).", "Together these used 1.9 vCPU-hours."]}}